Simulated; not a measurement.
{"series": "Guests put into the same voids of amorphous Ni₅₀Ta₅₀, in which only the guest changes", "guest": "Ir", "host": "amorphous Ni₅₀Ta₅₀", "what": "One extra Ir atom, put in turn into each cell's roomiest void and the roomiest that lies 4.5 Å or more from that, and the lowest way that was found out of the place in which it comes to rest. That can be the site of a host atom, which it has pushed away. These are single hops, often uphill or with neighbours moving too, and not a path across the film.", "method": "Plane-wave PAW DFT in our DFT code, in neutral cells at the host's own lattice, with a Gaussian smearing of 0.1 eV and no vibrational terms. r²SCAN relaxed the atoms to about 0.025 eV/Å, and ran climbing-image elastic bands to 0.06, at the one k-point (¼, ¼, ¼) and without the program's default test that a top has only one unstable direction. Its energies are single points with a search for lower electronic states, on a shifted 2×2×2 mesh, with a smooth cutoff centred on 570 eV, and are extrapolated to no smearing. PBEsol and RPBE have the same structures, scaled to the host's volume in that functional, with no relaxation or search of their own, so a very low barrier can come out negative. They start from r²SCAN's state, or for a foreign guest from V to Ni afresh, with a moment on it.", "search": "The learned potential PET-MAD-S 1.6 let the guest fall, up to six times, to any lower state that it found within 2 Å or behind a barrier under 0.3 eV. It then pulled it in up to 16 directions until it rested in a well 2 Å or more away, and relaxed up to six of those paths. r²SCAN ran up to four of the lowest. From r²SCAN's start, another learned potential then made bands to up to 32 points around the guest, and r²SCAN ran up to three of the lowest. Where r²SCAN met a lower start, both searches proposed again from there, for up to six rounds in all. r²SCAN's lowest band from the last start that moves the guest 1.8 Å or more is given, with any that ends in a well preferred. In 2 of the voids a like guest's result pointed to a much lower path or site, so its path, or its whole structure with this guest in its place, was tried too, with more rounds from any lower start. ", "definitions": "The solution energy is the cell's with the guest, less the host's and that of an atom of the guest's element. Where the host relaxed to a lower state once the guest was taken out, that state is the reference (host_settled_by_eV). The barrier is the path's top over its start, and the top over the element is the sum of those two. Any settling of the glass along the path counts in its top and end. An element's reference is its crystal, relaxed in each functional: face-centred cubic Ir. A rate is (kT/h) exp(−barrier/kT), with that prefactor assumed, for a guest that is already at the start. It ignores the hop back, and so is no rate of diffusion. Neighbours lie within 0.45 Å of the sum of the two covalent radii. Charges and volumes are Bader's, and are null where the program warned of unstable basins at or beside the guest, and for Be, whose charges proved erratic. Moments are Hirshfeld's, and in a host that is otherwise no magnet a small one on the cell alone may be an artefact. atoms_near lists those within 3.6 Å of the guest, by their x, y and z from it in Å. band is at the one k-point, and gives each image's distance of the guest from its start in Å, and its energy in eV. Of the other bands, an unfinished one was usually stopped as too high, so its top is no saddle, and one to no well ends under 0.05 eV below its top. band's_warnings are the program's own codes. estimated_change_at_a_relaxed_volume_eV comes from the pressures and the bulk modulus, and isn't included in any value.", "lab_check": "This missed its check. In 16 scored cases in glasses of metals alone, the main method's mean barrier was on average 48% from the measured activation energy of diffusion (Hahn et al., 1987; Dörner and Mehrer, 1991; Sharma et al., 1994; Faupel et al., 2003; Rigoni et al., 2024), and too low in all, where our mark was 20%. So these single hops' barriers and rates shouldn't be taken for those of long-range diffusion. Changes between guests in one glass were off by a mean of 0.18 eV, or 65% of their measured size, and 8 of the 8 over 0.3 eV had the right sign. Ag's mean barrier in CuZr was 32% over a doubtful measurement that we had set aside beforehand. No solution energy was checked.", "known_errors": "Sites differ, so in nitrides and carbides a case's mean solution energy has a standard error of about 0.24 eV (34% of its typical size), and its mean barrier one of 0.23 eV (18%). In other hosts those are 0.16 eV (26%) and 0.18 eV (16%). A missed path leaves a barrier too high, and a missed site leaves a solution energy too high and usually its barrier too low. A settling of the glass that no run exposed counts as binding, and leaves a solution energy too low. The later rounds of the search lowered the first round's top by over 0.1 eV in 161 of 791 voids. In 5% of hops the motion across the top is chiefly the host's, so the barrier of the guest's own step may differ. In 15 cases, a search twice as hard from another seed moved 90 solution energies by a mean of 0.24 eV (31% of their mean size): 22 down and 14 up by over 0.1 eV, and at worst by 2.0. It moved 88 barriers by a mean of 0.29 eV (22% of their mean size): 22 down and 24 up by over 0.1 eV, and at worst by 2.5. It moved those 15 cases' mean barriers by a mean of 0.16 eV (12% of their mean size). Going from the one k-point to the mesh moved 1309 barriers of voids and vacancies by a mean of 0.05 eV (5% of their mean size), and a 3×3×3 mesh then moved 16 voids' barriers by a mean of 0.02 eV (1% of their mean size). VASP's r²SCAN, on the same structures, differed from 23 barriers by a mean of 0.005 eV (0.5% of their mean size). The test of a top's order left 13 voids' barriers unchanged, 12 of them in metallic glasses. Three more, in trial cells of nitrides, gave no comparison, as the repeat found a lower start. No larger cell was tried.", "the_host": {"cells": "3 periodic cells with no surface, chosen from four or five for a low energy and no strong Bragg peak, though so small a cell can be partly ordered or demixed. Learned potentials quenched them from the melt (NEP89, under 1 GPa, at about 2 and 8 K/ps). The learned PET-MAD-S 1.6 annealed each briefly and kept whichever of 450 or more local disturbances, swaps of unlike atoms among them, lowered it, and r²SCAN relaxed it to about zero stress. Such a glass can still settle further, and a deposited film can be more porous, less pure or crystalline.", "atoms_in_a_cell": {"Ni": 50, "Ta": 50}, "in_r²SCAN_without_spin": {"density_g_cm3": 13.91, "one_cell's_rough_bulk_modulus_GPa": 230, "states_at_the_Fermi_level_per_eV_and_atom": 0.83, "mean_Bader_charges_e": {"Ni": -0.81, "Ta": 0.81}}}, "over_the_voids": {"solution_energy_eV": {"count": 6, "mean": {"r²SCAN": -0.69, "PBEsol": -0.56, "RPBE": -0.6}, "r²SCAN's_range": [-1.28], "methods'_agreement_beyond_0.05_eV": {"on_each_member's_sign": {"agree": 5, "disagree": 0, "too_close_to_tell": 1}, "on_each_pair's_order": {"agree": 14, "disagree": 0, "too_close_to_tell": 1}}}, "barrier_eV": {"count": 6, "mean": {"r²SCAN": 1.83, "PBEsol": 1.84, "RPBE": 1.61}, "r²SCAN's_range": [0.82], "r²SCAN's_standard_error": 0.25, "methods'_agreement_beyond_0.05_eV": {"on_each_member's_sign": {"agree": 6, "disagree": 0}, "on_each_pair's_order": {"agree": 14, "disagree": 0, "too_close_to_tell": 1}}}, "top_over_the_element_eV": {"count": 6, "mean": {"r²SCAN": 1.14, "PBEsol": 1.28, "RPBE": 1.0}, "r²SCAN's_range": [0.36], "r²SCAN's_standard_error": 0.2, "methods'_agreement_beyond_0.05_eV": {"on_each_member's_sign": {"agree": 6, "disagree": 0}, "on_each_pair's_order": {"agree": 15, "disagree": 0}}}}, "voids": [{"cell": 1, "took_the_site_of_a_host_atom": "Ni", "solution_energy_eV": {"r²SCAN": -0.67, "PBEsol": -0.57, "RPBE": -0.53}, "barrier_eV": {"r²SCAN": 2.15, "PBEsol": 2.21, "RPBE": 1.94}, "top_over_the_element_eV": {"r²SCAN": 1.48, "PBEsol": 1.64, "RPBE": 1.4}, "end_over_start_eV": {"r²SCAN": 1.75, "PBEsol": 1.79, "RPBE": 1.48}, "log10_of_the_hop's_rate_per_s": {"100 °C": {"r²SCAN": -16.1, "PBEsol": -17.0, "RPBE": -13.3, "spread": 3.7}, "400 °C": {"r²SCAN": -2.9, "PBEsol": -3.4, "RPBE": -1.4, "spread": 2.0}}, "in_r²SCAN": {"start's_distance_from_the_void_Å": 2.0, "at_the_start": {"neighbours": {"Ni": {"count": 4, "shortest_Å": 2.59, "mean_Å": 2.71}, "Ta": {"count": 8, "shortest_Å": 2.59, "mean_Å": 2.82}}, "charge_e": -1.6, "volume_Å³": 20.3, "moment_μB": 0.0}, "host_atoms_displaced_over_1_Å_at_the_start": {"Ni": 2, "Ta": 1}, "rise_in_the_cell's_pressure_on_insertion_GPa": 2.08, "estimated_change_at_a_relaxed_volume_eV": {"solution_energy": -0.09, "barrier": -0.1}, "at_the_top": {"neighbours": {"Ni": {"count": 4, "shortest_Å": 2.3, "mean_Å": 2.57}, "Ta": {"count": 6, "shortest_Å": 2.45, "mean_Å": 2.71}}, "charge_e": -1.47, "volume_Å³": 19.0, "moment_μB": 0.0}, "moving_most_across_the_top": "Ni, 2.3 Å from the guest", "at_the_end": {"neighbours": {"Ni": {"count": 5, "shortest_Å": 2.34, "mean_Å": 2.52}, "Ta": {"count": 5, "shortest_Å": 2.46, "mean_Å": 2.65}}, "charge_e": -1.41, "volume_Å³": 18.4, "moment_μB": 0.0}, "jump_Å": 2.19, "neighbours_left_behind": 6, "other_atoms_that_moved_over_1_Å": ["Ni 2.7", "Ta 1.4"], "band": [[0.0, 0.0], [0.1, 0.38], [0.4, 1.03], [0.9, 1.81], [1.1, 1.98], [1.3, 2.27], [1.5, 1.69], [1.6, 1.2], [1.9, 1.31], [2.2, 1.69], [2.2, 1.73]], "band's_warnings": ["neb_end_point"], "other_bands'_tops_eV": ["2.36", "2.38", "2.54 (unfinished)", "4.06 (unfinished)", "4.07 (unfinished)"], "moved_with_spin": false, "rise_in_the_cell's_pressure_from_start_to_top_GPa": 1.02}}, {"cell": 1, "solution_energy_eV": {"r²SCAN": -0.45, "PBEsol": -0.37}, "barrier_eV": {"r²SCAN": 0.82, "PBEsol": 0.83, "RPBE": 0.76}, "top_over_the_element_eV": {"r²SCAN": 0.36, "PBEsol": 0.46, "RPBE": 0.34}, "end_over_start_eV": {"r²SCAN": 0.41, "PBEsol": 0.39, "RPBE": 0.37}, "log10_of_the_hop's_rate_per_s": {"100 °C": {"r²SCAN": 1.9, "PBEsol": 1.7, "RPBE": 2.6, "spread": 0.9}, "400 °C": {"r²SCAN": 7.0, "PBEsol": 6.9, "RPBE": 7.4, "spread": 0.5}}, "in_r²SCAN": {"start's_distance_from_the_void_Å": 0.7, "at_the_start": {"neighbours": {"Ni": {"count": 4, "shortest_Å": 2.47, "mean_Å": 2.64}, "Ta": {"count": 7, "shortest_Å": 2.49, "mean_Å": 2.79}}, "charge_e": -1.57, "volume_Å³": 19.7, "moment_μB": 0.0}, "host_atoms_displaced_over_1_Å_at_the_start": {"Ni": 1}, "rise_in_the_cell's_pressure_on_insertion_GPa": 2.25, "estimated_change_at_a_relaxed_volume_eV": {"solution_energy": -0.1, "barrier": -0.02}, "at_the_top": {"neighbours": {"Ni": {"count": 4, "shortest_Å": 2.52, "mean_Å": 2.67}, "Ta": {"count": 7, "shortest_Å": 2.44, "mean_Å": 2.82}}, "charge_e": -1.48, "volume_Å³": 19.9, "moment_μB": 0.0}, "moving_most_across_the_top": "the guest", "at_the_end": {"neighbours": {"Ni": {"count": 4, "shortest_Å": 2.6, "mean_Å": 2.66}, "Ta": {"count": 6, "shortest_Å": 2.49, "mean_Å": 2.67}}, "charge_e": -1.55, "volume_Å³": 19.9, "moment_μB": 0.0}, "jump_Å": 2.21, "neighbours_left_behind": 5, "other_atoms_that_moved_over_1_Å": ["Ta 1.5", "Ta 1.5", "Ni 1.1"], "band": [[0.0, 0.0], [0.1, 0.06], [0.3, 0.18], [0.4, 0.14], [0.7, 0.06], [0.8, 0.15], [0.9, 0.48], [1.3, 0.59], [1.6, 0.74], [2.0, 0.5], [2.2, 0.37]], "other_bands'_tops_eV": ["1.90 (unfinished)", "1.93 (unfinished)", "2.38 (unfinished)"], "moved_with_spin": false, "rise_in_the_cell's_pressure_from_start_to_top_GPa": 0.21}}, {"cell": 2, "took_the_site_of_a_host_atom": "Ta", "solution_energy_eV": {"r²SCAN": -0.99, "PBEsol": -0.86, "RPBE": -0.8}, "barrier_eV": {"r²SCAN": 1.82, "PBEsol": 1.87, "RPBE": 1.52}, "top_over_the_element_eV": {"r²SCAN": 0.83, "PBEsol": 1.01, "RPBE": 0.72}, "end_over_start_eV": {"r²SCAN": 0.05, "PBEsol": 0.06, "RPBE": 0.03}, "log10_of_the_hop's_rate_per_s": {"100 °C": {"r²SCAN": -11.8, "PBEsol": -12.3, "RPBE": -7.7, "spread": 4.6}, "400 °C": {"r²SCAN": -0.5, "PBEsol": -0.8, "RPBE": 1.7, "spread": 2.5}}, "in_r²SCAN": {"start's_distance_from_the_void_Å": 1.6, "at_the_start": {"neighbours": {"Ni": {"count": 3, "shortest_Å": 2.72, "mean_Å": 2.73}, "Ta": {"count": 8, "shortest_Å": 2.54, "mean_Å": 2.85}}, "charge_e": -1.59, "volume_Å³": 21.1, "moment_μB": 0.0}, "host_atoms_displaced_over_1_Å_at_the_start": {"Ni": 2, "Ta": 2}, "rise_in_the_cell's_pressure_on_insertion_GPa": 2.2, "estimated_change_at_a_relaxed_volume_eV": {"solution_energy": -0.09, "barrier": -0.08}, "at_the_top": {"neighbours": {"Ni": {"count": 5, "shortest_Å": 2.41, "mean_Å": 2.57}, "Ta": {"count": 5, "shortest_Å": 2.46, "mean_Å": 2.69}}, "charge_e": -1.39, "volume_Å³": 19.0, "moment_μB": 0.0, "cell's_moment_μB": 0.7}, "moving_most_across_the_top": "the guest", "at_the_end": {"neighbours": {"Ni": {"count": 6, "shortest_Å": 2.38, "mean_Å": 2.63}, "Ta": {"count": 7, "shortest_Å": 2.51, "mean_Å": 2.93}}, "charge_e": -1.29, "volume_Å³": 19.2, "moment_μB": 0.0}, "jump_Å": 3.12, "neighbours_left_behind": 7, "other_atoms_that_moved_over_1_Å": ["Ni 2.9", "Ta 1.9", "Ni 1.1"], "band": [[0.0, 0.0], [0.4, 0.2], [0.5, 0.53], [1.2, 1.09], [1.6, 0.64], [2.0, 0.86], [2.8, 1.95], [3.4, 1.73], [3.3, 1.64], [3.2, 1.18], [3.1, 0.18]], "other_bands'_tops_eV": ["2.21", "2.40 (unfinished)", "2.41 (unfinished)", "2.86 (unfinished)", "2.88 (unfinished)"], "moved_with_spin": false, "rise_in_the_cell's_pressure_from_start_to_top_GPa": 0.83}}, {"cell": 2, "took_the_site_of_a_host_atom": "Ni", "solution_energy_eV": {"r²SCAN": -0.95, "PBEsol": -0.79, "RPBE": -0.76}, "barrier_eV": {"r²SCAN": 2.03, "PBEsol": 2.04, "RPBE": 1.68}, "top_over_the_element_eV": {"r²SCAN": 1.08, "PBEsol": 1.25, "RPBE": 0.92}, "end_over_start_eV": {"r²SCAN": 0.59, "PBEsol": 0.71, "RPBE": 0.63}, "log10_of_the_hop's_rate_per_s": {"100 °C": {"r²SCAN": -14.5, "PBEsol": -14.7, "RPBE": -9.8, "spread": 4.9}, "400 °C": {"r²SCAN": -2.0, "PBEsol": -2.2, "RPBE": 0.6, "spread": 2.8}}, "in_r²SCAN": {"start's_distance_from_the_void_Å": 1.6, "at_the_start": {"neighbours": {"Ni": {"count": 4, "shortest_Å": 2.47, "mean_Å": 2.65}, "Ta": {"count": 7, "shortest_Å": 2.54, "mean_Å": 2.77}}, "charge_e": -1.61, "volume_Å³": 20.4, "moment_μB": 0.0, "atoms_near": "Ni -1.44 1.49 -1.34; Ni 1.44 -0.29 2.08; Ta 0.79 -2.21 -0.98; Ni -0.33 2.68 0.21; Ta 2.72 -0.17 -0.12; Ta -0.89 0.98 2.39; Ta 0.92 1.13 -2.36; Ta -0.54 -1.94 1.95; Ni 1.55 1.92 1.47; Ta -1.50 -0.91 -2.28; Ta -2.73 -0.63 0.80; Ni 1.94 -2.64 1.35"}, "host_atoms_displaced_over_1_Å_at_the_start": {"Ni": 1, "Ta": 1}, "rise_in_the_cell's_pressure_on_insertion_GPa": 2.19, "estimated_change_at_a_relaxed_volume_eV": {"solution_energy": -0.09, "barrier": -0.11}, "at_the_top": {"neighbours": {"Ni": {"count": 2, "shortest_Å": 2.58, "mean_Å": 2.62}, "Ta": {"count": 7, "shortest_Å": 2.39, "mean_Å": 2.79}}, "charge_e": -1.55, "volume_Å³": 20.6, "moment_μB": 0.0}, "moving_most_across_the_top": "the guest", "at_the_end": {"neighbours": {"Ni": {"count": 3, "shortest_Å": 2.5, "mean_Å": 2.64}, "Ta": {"count": 9, "shortest_Å": 2.61, "mean_Å": 2.93}}, "charge_e": -1.58, "volume_Å³": 21.3, "moment_μB": 0.0}, "jump_Å": 2.71, "neighbours_left_behind": 6, "other_atoms_that_moved_over_1_Å": ["Ni 2.5", "Ta 2.0"], "band": [[0.0, 0.0], [0.6, 0.86], [1.5, 1.45], [1.8, 1.11], [1.9, 0.8], [1.9, 1.08], [2.4, 1.95], [2.7, 1.42], [2.8, 1.11], [2.8, 0.97], [2.7, 0.59]], "other_bands'_tops_eV": ["1.95", "1.98", "2.56 (unfinished)"], "moved_with_spin": false, "rise_in_the_cell's_pressure_from_start_to_top_GPa": 1.04}}, {"cell": 3, "took_the_site_of_a_host_atom": "Ni", "solution_energy_eV": {"r²SCAN": -1.28, "PBEsol": -1.06, "RPBE": -1.15}, "barrier_eV": {"PBEsol": 2.55, "RPBE": 2.24}, "top_over_the_element_eV": {"PBEsol": 1.49, "RPBE": 1.09}, "end_over_start_eV": {"PBEsol": 1.81, "RPBE": 1.59}, "log10_of_the_hop's_rate_per_s": {"100 °C": {"r²SCAN": -22.4, "PBEsol": -21.6, "RPBE": -17.3, "spread": 5.1}, "400 °C": {"r²SCAN": -6.4, "PBEsol": -6.0, "RPBE": -3.6, "spread": 2.8}}, "in_r²SCAN": {"start's_distance_from_the_void_Å": 1.9, "at_the_start": {"neighbours": {"Ni": {"count": 5, "shortest_Å": 2.47, "mean_Å": 2.56}, "Ta": {"count": 7, "shortest_Å": 2.6, "mean_Å": 2.86}}, "charge_e": -1.39, "volume_Å³": 19.4, "moment_μB": 0.0}, "host_atoms_displaced_over_1_Å_at_the_start": {"Ni": 2}, "rise_in_the_cell's_pressure_on_insertion_GPa": 2.43, "estimated_change_at_a_relaxed_volume_eV": {"solution_energy": -0.12, "barrier": -0.09}, "at_the_top": {"neighbours": {"Ni": {"count": 5, "shortest_Å": 2.45, "mean_Å": 2.56}, "Ta": {"count": 5, "shortest_Å": 2.53, "mean_Å": 2.72}}, "charge_e": -1.3, "volume_Å³": 18.8, "moment_μB": 0.0, "atoms_near": "Ni -1.61 -0.65 1.72; Ni -0.14 2.43 -0.25; Ta 0.14 -2.36 -0.88; Ta 1.21 1.37 1.74; Ni 0.02 -0.32 -2.53; Ta -2.41 -0.26 -0.84; Ni 1.66 -1.67 1.16; Ta 2.31 -0.15 -1.27; Ni -2.04 1.66 0.83; Ni 0.45 -0.75 3.01; Ni -2.17 -2.56 0.06; Ta -0.65 2.04 -2.59; Ni 2.12 2.62 -0.62"}, "moving_most_across_the_top": "the guest", "at_the_end": {"neighbours": {"Ni": {"count": 6, "shortest_Å": 2.62, "mean_Å": 2.71}, "Ta": {"count": 7, "shortest_Å": 2.55, "mean_Å": 2.81}}, "charge_e": -1.44, "volume_Å³": 19.0, "moment_μB": 0.0}, "jump_Å": 2.59, "neighbours_left_behind": 6, "other_atoms_that_moved_over_1_Å": ["Ni 2.8", "Ni 2.5", "Ni 1.6"], "band": [[0.0, 0.0], [0.6, 1.28], [1.0, 2.33], [1.3, 1.85], [1.3, 2.04], [1.7, 2.58], [2.2, 2.05], [2.5, 2.3], [2.7, 2.27], [2.7, 2.31], [2.6, 1.81]], "other_bands'_tops_eV": ["2.75 (unfinished)", "2.93 (unfinished)", "3.01 (unfinished)", "3.01 (unfinished)", "4.57 (unfinished)"], "moved_with_spin": false, "rise_in_the_cell's_pressure_from_start_to_top_GPa": 0.79}}, {"cell": 3, "solution_energy_eV": {"PBEsol": 0.28, "RPBE": 0.04}, "barrier_eV": {"RPBE": 1.52}, "top_over_the_element_eV": {"PBEsol": 1.84, "RPBE": 1.55}, "end_over_start_eV": {"PBEsol": 0.44, "RPBE": 0.43}, "log10_of_the_hop's_rate_per_s": {"100 °C": {"r²SCAN": -8.1, "PBEsol": -8.1, "RPBE": -7.6, "spread": 0.5}, "400 °C": {"r²SCAN": 1.5, "PBEsol": 1.5, "RPBE": 1.8, "spread": 0.3}}, "in_r²SCAN": {"start's_distance_from_the_void_Å": 1.0, "at_the_start": {"neighbours": {"Ni": {"count": 5, "shortest_Å": 2.48, "mean_Å": 2.67}, "Ta": {"count": 6, "shortest_Å": 2.52, "mean_Å": 2.72}}, "charge_e": -1.38, "volume_Å³": 19.0, "moment_μB": 0.0}, "host_atoms_displaced_over_1_Å_at_the_start": {"Ni": 2, "Ta": 4}, "rise_in_the_cell's_pressure_on_insertion_GPa": 2.77, "estimated_change_at_a_relaxed_volume_eV": {"solution_energy": -0.15, "barrier": -0.05}, "at_the_top": {"neighbours": {"Ni": {"count": 4, "shortest_Å": 2.43, "mean_Å": 2.59}, "Ta": {"count": 7, "shortest_Å": 2.5, "mean_Å": 2.82}}, "charge_e": -1.42, "volume_Å³": 19.5, "moment_μB": 0.0}, "moving_most_across_the_top": "Ta, 2.5 Å from the guest", "at_the_end": {"neighbours": {"Ni": {"count": 4, "shortest_Å": 2.5, "mean_Å": 2.58}, "Ta": {"count": 6, "shortest_Å": 2.46, "mean_Å": 2.64}}, "charge_e": -1.59, "volume_Å³": 19.1, "moment_μB": 0.0}, "jump_Å": 2.04, "neighbours_left_behind": 5, "other_atoms_that_moved_over_1_Å": ["Ta 1.8", "Ni 1.5", "Ta 1.3", "Ni 1.1"], "band": [[0.0, 0.0], [0.8, 0.79], [1.7, 1.49], [1.9, 0.93], [2.0, 0.99], [2.0, 0.82], [2.0, 0.32]], "other_bands'_tops_eV": ["1.49", "1.90 (unfinished)", "2.02 (unfinished)", "2.10 (unfinished)", "2.17 (unfinished)"], "moved_with_spin": false, "rise_in_the_cell's_pressure_from_start_to_top_GPa": 0.41}}], "run_times": ["a search for paths on the learned potential PET-MAD-S 1.6 (101 atoms): 5,631 s on 16 vCPUs (AMD EPYC).", "r²SCAN relaxations and elastic bands in our DFT code, for a guest in a void, 12 runs (101 atoms): 44 to 158 s each on one H200.", "searches for saddles and their ends with a learned potential, and not DFT, 7 runs (101 atoms): 94 to 222 s each on one shared H100.", "searches for lower electronic states, and single points in r²SCAN, PBEsol and RPBE, in our DFT code, 4 runs (101 atoms): 159 to 191 s each on one H200.", "r²SCAN relaxations and elastic bands in our DFT code, for a guest in a void, 4 runs (101 atoms): 46 to 90 s each on one H100.", "searches for lower electronic states, and single points in r²SCAN, PBEsol and RPBE, in our DFT code, 2 runs (101 atoms): 204 to 280 s each on one H100.", "a search for paths on the learned potential PET-MAD-S 1.6 (101 atoms): 2,226 s on 4 vCPUs (AMD EPYC).", "r²SCAN relaxation of an element's crystal in our DFT code (1 atoms): 9 s on 8 vCPUs (AMD EPYC).", "PBEsol relaxation of an element's crystal in our DFT code (1 atoms): 7 s on 8 vCPUs (AMD EPYC).", "RPBE relaxation of an element's crystal in our DFT code (1 atoms): 7 s on 8 vCPUs (AMD EPYC).", "searches for lower electronic states, and single points in r²SCAN, PBEsol and RPBE, in our DFT code, 3 runs (100 atoms): 2,131 to 3,265 s each on 16 vCPUs (AMD EPYC)."]}